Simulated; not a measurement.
{"formula": "MnGa2AlS6", "space_group": "C2/c", "property": "lattice thermal conductivity", "of": {"temperature_K": 600}, "method": {"name": "the phonons' Boltzmann equation with three-phonon, four-phonon and isotope scattering but none by spins, and wave-like tunnelling between branches, on forces from r²SCAN", "program": "The DFT code, phono3py 4.13 and FourPhonon 1.3, with our own scripts for the force constants", "known_error": "In our test of r²SCAN near 300 K on 7 crystals with such strongly damped phonons, it was typically a factor of 1.4 from the measured value, and mostly too low. None of those was a metal or a magnet, or held hydrogen."}, "notes": ["The crystal is taken as perfectly ordered, and any mixing of its elements on one kind of site, as in a solid solution, would usually lower the conductivity, and greatly if their masses differ widely.", "The conductivity is a mean over directions, for the perfect lattice as it is at 0 K, whether or not that survives to this temperature.", "The forces are those of the antiferromagnetic state that was calculated, at 0 K. Heat that the spins carry is left out, and so is their scattering of phonons. That scattering would lower the lattice's part, above all where the spins are disordered. In our test at 300 K, MnF₂, MnO and MnTe, and NiO and Fe₂O₃ with a U, came out at 0.7 to 1.4 times their measured conductivities, but Cr₂O₃ at 3.4 times.", "The strongest bonds set the cubic forces' share, which says little of a loosely held atom.", "The carriers' medians are weighted by the heat that each mode carries, and that of the free path needn't be the product of the other two. These medians follow whichever modes still carry the heat, so more scattering can raise them.", "Branches are counted from the lowest at each wavevector.", "The phonons' mesh has 350 wavevectors, and a listed mode's share of the heat is that of all its equivalent wavevectors together. The modes nearest Γ also stand for the longer waves that the mesh misses, so their shares, and those of the lowest frequencies, depend on the mesh. The four-phonon rates are sampled at random, so the lifetime and share of a mode that is scattered mostly that way can be far off.", "Tunnelling between branches is in the conductivity, and is left out of the shares of the heat and of the medians.", "An element's sites are numbered in the order in which the structure lists them.", "The heat capacity and the diffusivity too are the vibrations' alone.", "Wavevectors q are in the reciprocal axes of the conventional cell.", "The remaining notes are on the crystal's structure and ground state.", "r²SCAN can choose the wrong magnetic order, or give one to a crystal that really has none."], "caution": "Some of these results are doubtful; see the notes after them.", "values": {"conductivity_W_per_m_K": 2.3, "conductivity_by_axis_W_per_m_K": {"a": 2.1, "b": 2.2, "c": 2.6}, "isotopically_pure_conductivity_W_per_m_K": 2.3, "conductivity_in_100_nm_grains_W_per_m_K": 1.6, "conductivity_by_axis_within_one_100_nm_grain_W_per_m_K": {"a": 1.4, "b": 1.5, "c": 1.8}, "frequency_below_which_heat_is_carried_in_100_nm_grains_cm-1": {"50%": 50, "90%": 128}, "percent_of_heat_by_the_lowest_three_branches_in_100_nm_grains": 83, "lattice_thermal_diffusivity_mm2_per_s": 1.1, "isochoric_heat_capacity_MJ_per_m3_K": 2.1, "heat_carriers": {"median_free_path_nm": 44, "median_speed_km_per_s": 3.5, "median_lifetime_ps": 11, "percent_of_heat_capacity_that_carries_half_the_heat": 0.27}, "frequency_below_which_heat_is_carried_cm-1": {"50%": 45, "90%": 90}, "percent_of_heat_by_frequency_cm-1": {"0 to 40": 44, "40 to 60": 30, "60 to 80": 15, "80 to 100": 2, "100 to 120": 2, "120 to 140": 1, "140 to 160": 1, "over 160": 4}, "percent_of_heat_by_branch": {"1": 22, "2": 42, "3": 25, "4": 0, "5": 1, "6": 0, "7 to 60": 10}, "modes_that_carry_the_most_heat": [{"branch": 3, "at": "q = (1/5, 0, 0)", "equivalent_wavevectors": 2, "frequency_cm-1": 36, "speed_km_per_s": 5.9, "lifetime_ps": 28, "percent_of_heat": 4.9}, {"branch": 2, "at": "q = (1/5, 1/5, 0)", "equivalent_wavevectors": 4, "frequency_cm-1": 31, "speed_km_per_s": 3.6, "lifetime_ps": 33, "percent_of_heat": 4.3}, {"branch": 3, "at": "q = (0, 1/5, 0)", "equivalent_wavevectors": 2, "frequency_cm-1": 39, "speed_km_per_s": 6.0, "lifetime_ps": 21, "percent_of_heat": 4.2}, {"branch": 2, "at": "q = (0, 0, 1/7)", "equivalent_wavevectors": 2, "frequency_cm-1": 27, "speed_km_per_s": 3.7, "lifetime_ps": 42, "percent_of_heat": 4.0}, {"branch": 2, "at": "q = (0, 1/5, 0)", "equivalent_wavevectors": 2, "frequency_cm-1": 25, "speed_km_per_s": 3.9, "lifetime_ps": 46, "percent_of_heat": 3.9}, {"branch": 2, "at": "q = (0, 1/5, 1/7)", "equivalent_wavevectors": 4, "frequency_cm-1": 36, "speed_km_per_s": 3.9, "lifetime_ps": 20, "percent_of_heat": 3.3}, {"branch": 2, "at": "q = (1/5, 1/5, −1/7)", "equivalent_wavevectors": 4, "frequency_cm-1": 40, "speed_km_per_s": 3.7, "lifetime_ps": 24, "percent_of_heat": 3.2}, {"branch": 3, "at": "q = (1/5, 0, −1/7)", "equivalent_wavevectors": 2, "frequency_cm-1": 57, "speed_km_per_s": 6.0, "lifetime_ps": 15, "percent_of_heat": 3.1}], "heat_capacity_weighted_anharmonic_linewidth_percent_of_frequency": 6.8, "that_linewidth_without_four_phonon_scattering_percent": 3.9, "cubic_forces_at_classical_thermal_displacements_percent_of_harmonic": 25, "four_phonon_percent_of_heat_carrying_phonons_scattering": 17, "tunnelling_percent_of_conductivity": 17}, "structure": {"cell": {"a": 11.513, "b": 10.565, "c": 6.351, "beta": 97.59}, "sites": [["Mn", "4e", 0, 0.0895, 0.25], ["Ga", "8f", 0.1827, 0.4074, 0.2937], ["Al", "4e", 0, 0.7428, 0.25], ["S", "8f", 0.1138, 0.0858, 0.6346], ["S", "8f", 0.1185, 0.2364, 0.098], ["S", "8f", 0.1281, 0.4089, 0.6247]], "relaxed_in": "r²SCAN", "starting_structure": "a calculated one from the Alexandria database"}, "ground_state": {"method": "r²SCAN", "program": "dft", "energy_above_hull_meV_per_atom": 66, "magnetic_order": "antiferromagnetic"}, "notes_on_the_results": {"notes": ["The force constants were fitted to the forces in 36 randomly displaced supercells, without the long-range forces of Born charges, which couldn't be calculated.", "The conductivity would be 23% higher without four-phonon scattering, and unchanged in the relaxation-time approximation.", "Our own correction for the longest sound waves, which phono3py's mesh samples poorly, gives 18% of the conductivity.", "The grains' walls are taken to scatter every phonon. The conductivity in grains includes 0.39 W/(m K) of tunnelling, which was calculated again with the walls' scattering added to the modes' widths. The values by axis within one grain include tunnelling.", "Tunnelling isn't calculated again for the mean values without four-phonon scattering and with one isotope of each element, but is held at 0.39 W/(m K).", "By the fitted force constants, the lowest optical mode at Γ is 84 cm⁻¹, with 51% of its kinetic energy on Ga and 32% on S (17% on S3 and 11% on S2); and the lowest mode of the waves that double the cell, at q = (1/2, 1/2, 0), is 56 cm⁻¹, moving the atoms mostly along c, with 50% of its kinetic energy on Ga and 41% on S (26% on S3 and 13% on S2). A mode can be low because its atoms are heavy, so these shares needn't show which atom is held most loosely.", "At 600 K its phonons are strongly damped. Heat then also shifts their frequencies, which is left out, and can change the value by a third or more.", "A separate calculation of its harmonic spectrum, by frozen waves, found no imaginary mode at its own wavevectors.", "The remaining notes are on the crystal's structure and ground state.", "Without a U, the gap in r²SCAN of a compound with moments on an open d shell can be several times too narrow."]}, "run_times": {"this_property": ["Drawing of randomly displaced supercells: 3 s on 4 vCPUs (AMD EPYC).", "r²SCAN single point, 38 runs (spin-polarised): from 61 s (120 atoms, 2×2×2 k-mesh) to 11 min (200 atoms, 2×2×2 k-mesh) on 16 vCPUs, summing to 2.8 h.", "r²SCAN single point, 2 runs (200 atoms, 18 k-points, spin-polarised): 4.6 to 8.5 min each on 32 vCPUs (Intel Xeon).", "PBEsol+U single point, 3 runs (40 atoms, spin-polarised): from 20 s (16 k-points) to 43 s (128 k-points) on 16 vCPUs, summing to 85 s.", "PBEsol+U search for the lowest filling of the orbitals (40 atoms, 4 k-points, spin-polarised, light settings): 1.9 min on 4 vCPUs (Intel Xeon).", "PBEsol+U relaxation (40 atoms, 54 k-points, spin-polarised, 14 steps): 94 s on 16 vCPUs (Intel Xeon).", "PBEsol+U single point with band energies (40 atoms, 128 k-points, bands at 123 k-points, spin-polarised): 2.8 min on 16 vCPUs (Intel Xeon).", "phono3py and FourPhonon, phonon Boltzmann transport with three-phonon scattering and randomly sampled four-phonon processes, after a fit of force constants to given forces (20 atoms, 350 three-phonon q-points): 5.0 min on 16 vCPUs (Intel Xeon).", "Together these used 55 vCPU-hours."]}}